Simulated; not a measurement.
{"formula": "Na3AlF6", "space_group": "P2_1/c", "property": "the electronic and static permittivities, Born charges and optical vibrations at Γ", "method": {"name": "the dielectric response, starting from the crystal as relaxed in r²SCAN+D4", "program": "our DFT code", "run_in": "r²SCAN+D4", "as_run": ["Our DFT code calculated the response to a field by perturbation theory in r²SCAN, and the vibrations at Γ from displacements in r²SCAN+D4, for the relaxed crystal."], "by_quantity": ["birefringence: r²SCAN, of the electrons alone, at long wavelengths; in size", "electronic permittivity: r²SCAN", "refractive index: r²SCAN, of the electrons alone, at long wavelengths"], "in_general": "Perturbation theory gives the electronic permittivity and, except in most magnets, the Born charges. Where it can't take the ground state's functional, another stands in. Harmonic vibrations give the ions' part. Against measurements, r²SCAN's electronic permittivity was typically 5% off (HSE06's 2%), at worst 31% high or 66% low, and the top frequency 3%. Across 120 crystals, r²SCAN's static permittivity was typically 4% off below 20, and 21% above. Our DFT code gives the electrons' response and force constants. A repeat uses VASP. Our own scripts take slopes where runs give only forces or Berry phases, impose symmetry and sum rules, find the modes, and apply Gonze and Lee's formulas."}, "notes": ["Our DFT code calculated the response to a field by perturbation theory in r²SCAN, and the vibrations at Γ from displacements in r²SCAN+D4, for the relaxed crystal."], "structure": {"cell": {"a": 5.339, "b": 5.574, "c": 9.332, "beta": 124.55}, "sites": [["Na", "2a", 0, 0, 0], ["Na", "4e", 0.2287, 0.0588, 0.7467], ["Al", "2d", 0.5, 0, 0.5], ["F", "4e", 0.1757, 0.1748, 0.451], ["F", "4e", 0.2688, 0.7301, 0.4333], ["F", "4e", 0.3896, 0.0476, 0.2794]], "relaxed_in": "r²SCAN+D4", "starting_structure": "a measured one from the Crystallography Open Database"}, "values": {"electronic_permittivity": "1.84 (in r²SCAN)", "static_permittivity": 6.0, "refractive_index": "1.357 (in r²SCAN)", "birefringence": "0.001 (in r²SCAN)", "lowest_optical_vibration_at_Γ_in_cm⁻¹": 88, "highest_vibration_at_Γ_without_the_longitudinal_shift_in_cm⁻¹": 630, "highest_vibration_at_Γ_with_the_longitudinal_shift_in_cm⁻¹": 686}, "notes_on_the_results": {"notes": ["Electronic permittivity ε∞, with the ions held: 1.84 along b, and from 1.84 to 1.84 in the plane of a and c, with a mean of 1.84. Well below the gap and above the vibrations, the mean gives a refractive index of 1.357, and the birefringence is 0.001.", "Born charges in e, as means over directions: Na1 +1.04, Na2 +1.06, Al +2.70, F1 −0.98 (principal values −1.22, −0.87 and −0.84), F2 −0.98 (principal values −1.25, −0.86 and −0.83), F3 −0.97 (principal values −1.23, −0.87 and −0.82).", "Static permittivity, with the ions free and the cell held: 5.01 along b, and from 5.03 to 7.83 in the plane of a and c, with a mean of 5.95. Of the 4.11 that the ions add to the mean, 0.99 comes from the vibration at 95 cm⁻¹ (kinetic energy 65% F, 22% Na and 13% Al) and 0.52 from that at 181 cm⁻¹ (50% F and 48% Na). The polar vibrations' mean frequency, weighted by what each adds and taken over inverse squares, is 150 cm⁻¹.", "Optical vibrations at Γ, without the longitudinal shift, run from 88 to 630 cm⁻¹, and number 57. The lowest one's kinetic energy is 59% F, 27% Na and 14% Al, and the highest one's 64% Al and 36% F. With the field that a long polar wave brings, the highest frequency in any direction is 686 cm⁻¹."]}, "run_times": {"this_calculation": ["Our DFT code, r²SCAN+D4 finite-difference Γ-point phonons with their ground state (20 atoms, 36 k-points): 4.5 min on 16 vCPUs (AMD EPYC).", "Our DFT code, r²SCAN DFPT permittivity and Born charges with their ground state (20 atoms, 36 k-points): 48 s on 16 vCPUs (AMD EPYC).", "Together these used 86 vCPU-minutes."]}}